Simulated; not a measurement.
{"title": "HF breaking the Ge–Si dimer bond of (*Si)₂(*SiH)GeF, on Si(100)-(2×1), with one H on each dimer atom", "sort": "cleavage of a dimer bond", "process": "chemical etching, by neutral molecules or atoms in a vacuum, with no ions, light or solvent", "equation": "(*Si)₂(*SiH)GeF + HF(g) → (*Si)₂GeF₂ + *SiH₂", "notation": "A star marks an atom that is bound to the rest of the solid, a dot a dangling bond, and (g) one molecule or atom in the gas.", "surface": "Si(100)-(2×1), with one H on each dimer atom. Ge took the place of the reacting Si atom. On the reacting Ge atom, F took the place of H.", "molecules": ["HF, hydrogen fluoride"], "series": [{"series": "A molecule breaks one of a surface atom's bonds (the etchant: HF; the surface: Si(100)-(2×1), with one H on each dimer atom; the site: 1; the bond: to *SiH (a dimer bond); the atom's end groups: F; the atom's bonds to the solid: 3; the reacting element: Ge)", "what_changes": "the proton's relay", "here": "none"}, {"series": "A molecule breaks one of a surface atom's bonds (the etchant: HF; the proton's relay: none; the surface: Si(100)-(2×1), with one H on each dimer atom; the site: 1; the atom's end groups: F; the atom's bonds to the solid: 3; the reacting element: Ge; the kind of bond: one to the solid)", "what_changes": "the bond", "here": "to *SiH (a dimer bond)"}, {"series": "A molecule breaks one of a surface atom's bonds (the etchant: HF; the proton's relay: none; the surface: Si(100)-(2×1), with one H on each dimer atom; the site: 1; the bond: to *SiH (a dimer bond); the atom's end groups: F; the atom's bonds to the solid: 3)", "what_changes": "the reacting element", "here": "Ge"}], "method": {"slab": "The slab was cut from the bulk crystal, with 7 atomic layers and an H-capped back. The lowest 2 layers and their H are held. For this record DFT relaxed all but the 32 held atoms of the slab's 80 (GeSi₅₅H₂₃F), in a periodic cell of 10.87 by 10.87 Å at 90° (1.18 nm²) that is 25 Å high.", "dft": "Plane-wave PAW DFT, with a cutoff of 570 eV (around which the plane waves fade out), a 2×2 mesh of k-points shifted from Γ by 0.5 and 0.5 of a step, Gaussian smearing of 0.01 eV and a dipole correction. Each gas is one molecule in a box, at the same cutoff. Structures were converged on r²SCAN+rVV10's own forces, to 0.03 eV/Å unless a doubt says otherwise, by our optimiser, in which a learned potential only chooses the next point. Each energy is then a single point with a search for lower electronic states, magnetic ones included. The values in HSE06-D3(BJ), rev-vdW-DF2, RPBE and ωB97M-V are such single points on r²SCAN+rVV10's structures, and not those methods' own minima or saddles. RPBE has no dispersion term, so can put a state that dispersion binds, as it does a large adsorbed molecule, far too high.", "search": "Paths were searched with the potential PET-MAD (PET-MAD-S 1.6, learned from r²SCAN without spin), with D3(BJ) added. From 1 choice of reacting atoms it relaxed 95 poses with the bonds half made, tried to climb from 1 of them to saddles, and drove the bonds from 10 other starts, and found 11 paths, repeats included. 2 of the lowest paths were then tried in DFT. The record gives one that runs downhill from the gas if there is one, and otherwise the lowest, preferring those without side reactions. Each saddle has a negative curvature in DFT, and was followed down on both sides. A lower path, or another reaction altogether, may exist. Any barrier between the gas and the path's start wasn't searched for in DFT. Beside those counts, a second search from 22 new starts, with another learned potential, offered DFT one further path. The path that is given came from it. The lowest product was also sought by a second search, from new starts. DFT also relaxed an adsorbed form that an earlier search had met on this surface, for this step or another. That gave the adsorbed complex.", "clusters": "A value “on a cluster” is the slab's in ωB97M-V, plus the named method's less ωB97M-V's on H14F2GeSi8, which is cut from each structure around the reacting atoms, with H on its 12 cut bonds. A gas is its own cluster. Those runs are the DFT code's, all-electron and scalar-relativistic, with the functionals in x2c-TZVPPall with added diffuse functions, and with no counterpoise correction. CCSD(T) is on restricted Hartree–Fock orbitals, with a frozen core and frozen natural orbitals, in x2c-TZVPPall, and MP2 adds the step to x2c-QZVPPall with diffuse functions, without extrapolating. Whatever the cluster leaves out, such as most of a molecule's binding by dispersion, stays the hybrid's. As a test of the cut, the change from r²SCAN+rVV10 to ωB97M-V in the barrier differs by 0.03 eV between cluster and slab, or 2% of that value.", "zero_point_terms": "They are harmonic, from the vibrations of 10 atoms at and around the reacting bonds, with all the others held.", "warnings": "The optimiser's points go through the program's interface for dynamics, which can warn of a trajectory's energy whenever the search jumps to an unrelated structure. A real change of electronic state at a given structure shows against its single point, and is then listed as a doubt."}, "known_errors": ["Where 17 saddles from the same search were set against experiments, mostly for small molecules on silicon and metals, r²SCAN+rVV10's energy from the gas was off by 0.38 eV on average (70% of their mean size), and too low in 16. Against seven measured activation energies of eliminations from silanes, halodisilanes and germanes in the gas, r²SCAN+rVV10 with zero-point terms was off by 0.18 eV on average (8%), and missed our mark on the changes between like reactions (0.28 eV off, or about 100% of their mean size). On those molecules ωB97M-V (7%) and CCSD(T) (5%) met our marks. The highest step of one atom's removal didn't predict the measured activation energies of eight whole etches of Si and SiO₂, and missed our mark. Three of those, all by halogens or their atoms, had a stage for which no path to a stable product was found, and the other five were off by 0.8 eV on average (about 80%).", "In a random 44 steps with a whole barrier, a harder search from another seed moved that by a mean 0.04 eV (3%), and lowered no highest saddle by over 0.05 eV, but in two it found only a barrier 0.3 or 0.5 eV (5 or 48%) higher. Of eight with a partial or stray path, it lowered one by 1.05 eV (75% of those barriers' mean). Of 11 with no barrier, it gave a saddle in one. ", "Energies are electronic ones, extrapolated to no smearing, with no zero-point, thermal or entropy terms and no spin–orbit coupling. They hold for this slab and coverage, and the slab's size wasn't varied for this case."], "doubts": ["This is the flat monohydride, whereas a wafer that was last cleaned in HF is rougher and richer in H."], "reacting_bonds": {"mechanism_searched": "The reacting Ge atom gains F, and the Si atom from which it parts gains H.", "site_and_mechanism": "directly", "bonds_to_form": ["Ge49–F81", "Si52–H82"], "bonds_to_break": ["F81–H82", "Ge49–Si52"]}, "outcome": "One saddle was found on the path.", "values": [{"quantity": "barrier", "definition": "The energy of the saddle less that of the adsorbed complex. The path itself starts 0.08 eV above the latter, and no barrier between those two was calculated.", "eV": {"r²SCAN+rVV10": 1.63, "CCSD(T) on a cluster": 1.95, "HSE06-D3(BJ)": 1.7, "rev-vdW-DF2": 1.53, "RPBE": 1.58, "ωB97M-V": 1.82}, "agreement": "The slab's 4 methods with dispersion span 0.29 eV, or 18% of r²SCAN+rVV10's value.", "zero_point_term_to_add_eV": {"r²SCAN+rVV10": -0.1}}, {"quantity": "saddle's energy from the gas", "definition": "The energy of the saddle less that of the reactants apart. It's negative where the saddle lies below the gas's level.", "eV": {"r²SCAN+rVV10": 1.07, "CCSD(T) on a cluster": 1.44, "HSE06-D3(BJ)": 1.22, "rev-vdW-DF2": 1.02, "RPBE": 1.39, "ωB97M-V": 1.28}, "agreement": "The slab's 4 methods with dispersion agree on the sign, and span 0.26 eV, or 24% of r²SCAN+rVV10's value. RPBE, without dispersion, has the same sign as r²SCAN+rVV10.", "zero_point_term_to_add_eV": {"r²SCAN+rVV10": -0.03}}, {"quantity": "reverse barrier", "definition": "The energy of the saddle less that of the path's end.", "eV": {"r²SCAN+rVV10": 1.8, "CCSD(T) on a cluster": 2.08, "HSE06-D3(BJ)": 1.74, "rev-vdW-DF2": 1.63, "RPBE": 1.57, "ωB97M-V": 2.02}, "agreement": "The slab's 4 methods with dispersion span 0.39 eV, or 22% of r²SCAN+rVV10's value.", "zero_point_term_to_add_eV": {"r²SCAN+rVV10": -0.04}}, {"quantity": "adsorption energy", "definition": "The energy of the adsorbed complex less that of the reactants apart. It's negative where the gas binds, before it reacts. Only places near the reacting sites were searched.", "eV": {"r²SCAN+rVV10": -0.56, "CCSD(T) on a cluster": -0.51, "HSE06-D3(BJ)": -0.48, "rev-vdW-DF2": -0.51, "RPBE": -0.2, "ωB97M-V": -0.54}, "agreement": "The slab's 4 methods with dispersion agree on the sign, and span 0.08 eV, or 14% of r²SCAN+rVV10's value. RPBE, without dispersion, has the same sign as r²SCAN+rVV10.", "zero_point_term_to_add_eV": {"r²SCAN+rVV10": 0.08}}, {"quantity": "reaction energy", "definition": "The energy of the path's end less that of the reactants apart. It's negative where the step releases energy. The product is the minimum in which this path ends, and may not be the lowest.", "eV": {"r²SCAN+rVV10": -0.73, "CCSD(T) on a cluster": -0.64, "HSE06-D3(BJ)": -0.52, "rev-vdW-DF2": -0.61, "RPBE": -0.18, "ωB97M-V": -0.75}, "agreement": "The slab's 4 methods with dispersion agree on the sign, and span 0.23 eV, or 32% of r²SCAN+rVV10's value. RPBE, without dispersion, has the same sign as r²SCAN+rVV10.", "zero_point_term_to_add_eV": {"r²SCAN+rVV10": 0.02}}], "rate_constants": {"about": "log₁₀ of rates in s⁻¹ over one saddle at one site, by harmonic transition-state theory. Each takes its method's energies, and r²SCAN+rVV10's quantum vibrations of the atoms that the zero-point terms cover, with those under 50 cm⁻¹ raised to that. The spread is that of the methods with dispersion. It isn't the whole error, since tunnelling, other paths, anharmonic motion and the other atoms' entropy are left out. None is given where a barrier is too low for the theory, or from a molecule that the method binds by under 3kT. They haven't been checked against measurements, and aren't rates of growth or etching.", "tables": [{"of": "From the gas over the saddle. It's for a free site and an ideal gas at 1 Torr, and holds while adsorbed molecules mostly desorb again. None is given where they would mostly fill the site.", "rates": [{"celsius": 25, "log10_per_second": {"r²SCAN+rVV10": -14.3, "CCSD(T) on a cluster": -20.5, "HSE06-D3(BJ)": -16.7, "rev-vdW-DF2": -13.4, "RPBE": -19.6, "ωB97M-V": -17.7}, "spread_in_decades": 7.1}, {"celsius": 250, "log10_per_second": {"r²SCAN+rVV10": -6.8, "CCSD(T) on a cluster": -10.3, "HSE06-D3(BJ)": -8.2, "rev-vdW-DF2": -6.3, "RPBE": -9.8, "ωB97M-V": -8.8}, "spread_in_decades": 4.0}, {"celsius": 600, "log10_per_second": {"r²SCAN+rVV10": -2.7, "CCSD(T) on a cluster": -4.8, "HSE06-D3(BJ)": -3.5, "rev-vdW-DF2": -2.4, "RPBE": -4.5, "ωB97M-V": -3.9}, "spread_in_decades": 2.4}]}, {"of": "From the adsorbed complex over the saddle. The molecule can desorb instead, so this doesn't rank gases by how readily they react.", "rates": [{"celsius": 25, "log10_per_second": {"r²SCAN+rVV10": -13.3, "CCSD(T) on a cluster": -18.7, "HSE06-D3(BJ)": -14.4, "rev-vdW-DF2": -11.5, "RPBE": -12.5, "ωB97M-V": -16.5}, "spread_in_decades": 7.2}, {"celsius": 250, "log10_per_second": {"r²SCAN+rVV10": -2.1, "CCSD(T) on a cluster": -5.2, "HSE06-D3(BJ)": -2.7, "rev-vdW-DF2": -1.1, "RPBE": null, "ωB97M-V": -3.9}, "spread_in_decades": 4.1}, {"celsius": 600, "log10_per_second": {"r²SCAN+rVV10": 3.8, "CCSD(T) on a cluster": 2.0, "HSE06-D3(BJ)": 3.5, "rev-vdW-DF2": 4.5, "RPBE": null, "ωB97M-V": 2.8}, "spread_in_decades": 2.5}]}, {"of": "Backwards from the path's end over the saddle.", "rates": [{"celsius": 25, "log10_per_second": {"r²SCAN+rVV10": -17.1, "CCSD(T) on a cluster": -21.9, "HSE06-D3(BJ)": -16.0, "rev-vdW-DF2": -14.2, "RPBE": -13.2, "ωB97M-V": -20.8}, "spread_in_decades": 7.7}, {"celsius": 250, "log10_per_second": {"r²SCAN+rVV10": -4.2, "CCSD(T) on a cluster": -6.9, "HSE06-D3(BJ)": -3.6, "rev-vdW-DF2": -2.5, "RPBE": -1.9, "ωB97M-V": -6.3}, "spread_in_decades": 4.4}, {"celsius": 600, "log10_per_second": {"r²SCAN+rVV10": 2.7, "CCSD(T) on a cluster": 1.1, "HSE06-D3(BJ)": 3.0, "rev-vdW-DF2": 3.7, "RPBE": 4.0, "ωB97M-V": 1.4}, "spread_in_decades": 2.6}]}]}, "notes": ["A separate search over sites and conformers found no product of this equation alone that lies more than 0.05 eV below this path's.", "HSE06-D3(BJ)'s values are less sure, since the program warned of the saddle (dispersion reference change)."], "states": {"about": "All of these are r²SCAN+rVV10's, unless a key names another method. An atom's number is its place in the cell, and a bonded neighbour is any atom within about 1.3 times the sum of the covalent radii, which at a saddle can be a mere contact. Energies count from the surface before the step, with any arriving gas far away. An imaginary wavenumber is from DFT's curvature along a direction that the optimiser's model gave, so its size is a lower limit. Stiff vibrations are the harmonic ones above 1300 cm⁻¹, of the atoms around the reacting bonds alone. Bader's charges are left out where their basins were doubtful, and on a slab with covalent bonds between like atoms, where their signs can mislead. Löwdin's are on another scale, and are too positive by the electrons that their orbitals miss, as their mean shows. A slab's gap and edges are those of the whole thin slab at its k-points, surface states and underside included, so they aren't the material's own. Those points omit Γ, so they can overstate even the slab's gap, and serve only to compare states. Where a molecule has no bound empty level, its LUMO is a state of its box. The dipole is the whole cell's, and is positive where its positive end is on top.", "in_order": [{"state": "the surface before the step", "is": "a minimum", "lengths_Å": {"Ge49–Si52": 2.45}, "stiff_vibrations_per_cm": [2171], "bonded_neighbours_Å": {"Ge49": "F80 1.76, Si48 2.39, Si41 2.39, Si52 2.45", "Si52": "H75 1.49, Si43 2.35, Si44 2.35, Ge49 2.45"}, "loewdin_charges_e": {"Ge49": 0.54, "Si52": 0.15, "mean of all atoms": 0.04}, "gap_eV": {"r²SCAN+rVV10": 1.67, "HSE06-D3(BJ)": 2.09}, "band_edges_from_the_vacuum_eV": {"r²SCAN+rVV10": {"highest_filled": -5.56, "lowest_empty": -3.89}, "HSE06-D3(BJ)": {"highest_filled": -5.81, "lowest_empty": -3.72}}, "dipole_e_Å": -0.19}, {"state": "the arriving gas", "is": "a molecule of HF", "lengths_Å": {"F81–H82": 0.92}, "stiff_vibrations_per_cm": [4095], "bonded_neighbours_Å": {"F81": "H82 0.92", "H82": "F81 0.92"}, "loewdin_charges_e": {"F81": -0.46, "H82": 0.53, "mean of all atoms": 0.04}, "homo_lumo_gap_eV": {"r²SCAN+rVV10": 9.73, "HSE06-D3(BJ)": 10.74}}, {"state": "the adsorbed complex", "is": "a minimum off the path, the lowest that was found with the gas whole, which may lie at another site", "energy_eV": -0.56, "lengths_Å": {"F81–H82": 0.95, "H82–F80": 1.59, "H82–Ge49": 2.76}, "stiff_vibrations_per_cm": [2172, 3503], "bonded_neighbours_Å": {"Ge49": "F80 1.81, Si41 2.39, Si48 2.39, Si52 2.45", "F80": "Ge49 1.81", "F81": "H82 0.95", "H82": "F81 0.95"}, "loewdin_charges_e": {"Ge49": 0.48, "F80": -0.47, "F81": -0.48, "H82": 0.48, "mean of all atoms": 0.04}, "gap_eV": {"r²SCAN+rVV10": 1.66, "HSE06-D3(BJ)": 2.09}, "dipole_e_Å": -0.16}, {"state": "the path's start", "is": "a minimum", "energy_eV": -0.48, "lengths_Å": {"Ge49–F81": 3.27, "Si52–H82": 3.35, "F81–H82": 0.94, "Ge49–Si52": 2.45}}, {"state": "the saddle", "is": "a saddle", "energy_eV": 1.07, "lengths_Å": {"Ge49–F81": 2.14, "Si52–H82": 2.04, "F81–H82": 1.02, "Ge49–Si52": 3.13}, "angles_deg": {"H82–F81–Ge49": 81, "Si52–Ge49–F81": 68, "F81–H82–Si52": 166, "Ge49–Si52–H82": 45}, "imaginary_wavenumber_per_cm": 247, "stiff_vibrations_per_cm": [2095, 2124], "bonded_neighbours_Å": {"Ge49": "F80 1.78, F81 2.14, Si41 2.38, Si48 2.38", "Si52": "H75 1.50, Si43 2.34, Si44 2.34", "F81": "H82 1.02, Ge49 2.14", "H82": "F81 1.02"}, "loewdin_charges_e": {"Ge49": 0.76, "Si52": -0.08, "F81": -0.39, "H82": 0.37, "mean of all atoms": 0.04}, "gap_eV": {"r²SCAN+rVV10": 1.67, "HSE06-D3(BJ)": 2.11}, "dipole_e_Å": -0.15}, {"state": "the path's end", "is": "a minimum", "energy_eV": -0.73, "lengths_Å": {"Ge49–F81": 1.74, "Si52–H82": 1.48, "F81–H82": 2.33, "Ge49–Si52": 4.1}, "stiff_vibrations_per_cm": [2169, 2238], "bonded_neighbours_Å": {"Ge49": "F81 1.74, F80 1.76, Si48 2.38, Si41 2.38", "Si52": "H82 1.48, H75 1.49, Si43 2.35, Si44 2.35", "F81": "Ge49 1.74", "H82": "Si52 1.48"}, "loewdin_charges_e": {"Ge49": 1.02, "Si52": 0.27, "F81": -0.48, "H82": -0.02, "mean of all atoms": 0.04}, "gap_eV": {"r²SCAN+rVV10": 1.71, "HSE06-D3(BJ)": 2.14}, "dipole_e_Å": -0.23}]}, "structures": {"about": "Positions in Å of the reacting groups and the atoms that hold them, with the vacuum along +z. The minima and saddles are r²SCAN+rVV10's. The slab is periodic in its plane, so two bonded atoms may be printed a cell apart.", "the path's start": "Si41 4.19 6.77 13.72; Si43 4.00 1.42 13.72; Si44 6.74 4.16 13.74; Si48 1.37 3.97 13.71; Ge49 3.25 4.89 14.86; Si52 4.99 3.16 14.95; H75 5.30 2.80 16.36; F80 2.85 5.34 16.57; F81 5.25 5.53 17.37; H82 4.31 5.50 17.26", "the saddle": "Si41 4.24 6.82 13.67; Si43 4.02 1.44 13.75; Si44 6.71 4.13 13.75; Si48 1.34 3.92 13.67; Ge49 2.84 5.32 14.87; Si52 5.04 3.11 15.04; H75 5.72 2.43 16.20; F80 1.72 6.43 15.69; F81 3.33 4.82 16.89; H82 3.97 4.18 16.41", "the path's end": "Si41 4.20 6.82 13.70; Si43 4.03 1.39 13.74; Si44 6.76 4.12 13.74; Si48 1.33 3.96 13.70; Ge49 2.64 5.52 14.94; Si52 5.54 2.62 15.07; H75 6.52 1.63 15.60; F80 1.47 6.68 15.57; F81 3.24 4.91 16.45; H82 4.89 3.27 16.23"}, "run_times": ["r²SCAN+rVV10 relaxation, with the learned potential PET-MAD choosing the steps, 8 runs (80 to 82 atoms): 33 to 94 s each on 16 vCPUs (AMD EPYC, AMD EPYC 9755).", "r²SCAN+rVV10 single point, with a search for lower electronic states, 11 runs (80 to 82 atoms): 54 to 92 s each on 16 vCPUs (AMD EPYC, Intel Xeon, Intel Xeon 6975P-C).", "search for the step's paths with the learned potential PET-MAD and D3(BJ) (82 atoms): 1,616 s on 16 vCPUs (AMD EPYC).", "starts for a second search with the learned potential PET-MAD and D3(BJ) (82 atoms): 281 s on 8 vCPUs (AMD EPYC).", "searches for saddles and their ends with a learned potential, and not DFT (82 atoms): 9 s on one shared H100.", "single points on a second search's paths with the learned potential PET-MAD and D3(BJ) (82 atoms): 32 s on 4 vCPUs (AMD EPYC).", "r²SCAN+rVV10 relaxation of a molecule in the DFT code, with the learned potential PET-MAD choosing the steps (2 atoms): 11 s on 8 vCPUs (AMD EPYC).", "r²SCAN+rVV10 single point of a molecule in the DFT code, with a search for lower electronic states (2 atoms): 17 s on 8 vCPUs (AMD EPYC).", "r²SCAN+rVV10 search for saddles and their ends in the DFT code, with the learned potential PET-MAD choosing the steps (82 atoms): 539 s on 16 vCPUs (Intel Xeon).", "search for the lowest product with the learned potential PET-MAD and D3(BJ) (82 atoms): 200 s on 16 vCPUs (AMD EPYC).", "first guesses at the step's saddles with the learned potential PET-MAD and D3(BJ) (82 atoms): 238 s on 16 vCPUs (AMD EPYC).", "relaxations with a learned potential, and not DFT (82 atoms): 36 s on one shared H100.", "checks of the proposed structures with the learned potential PET-MAD and D3(BJ) (82 atoms): 17 s on 8 vCPUs (AMD EPYC).", "rev-vdW-DF2 single point of a molecule in the DFT code, with a search for lower electronic states (2 atoms): 9 s on 8 vCPUs (AMD EPYC).", "RPBE single point of a molecule in the DFT code, with a search for lower electronic states (2 atoms): 6 s on 8 vCPUs (AMD EPYC).", "HSE06-D3(BJ) single point of a molecule in the DFT code, with a search for lower electronic states (2 atoms): 12 s on 8 vCPUs (AMD EPYC).", "ωB97M-V single point of a molecule in the DFT code, with a search for lower electronic states (2 atoms): 30 s on 8 vCPUs (AMD EPYC).", "rev-vdW-DF2 single point, with a search for lower electronic states (80 atoms): 107 s on 16 vCPUs (Intel Xeon).", "RPBE single point, with a search for lower electronic states (80 atoms): 49 s on 16 vCPUs (Intel Xeon).", "HSE06-D3(BJ) single point, with a search for lower electronic states (80 atoms): 17 s on one H200.", "ωB97M-V single point, with a search for lower electronic states (80 atoms): 35 s on one H200.", "rev-vdW-DF2 single points on 3 structures in the DFT code, with a search for lower electronic states (82 atoms): 239 s on 16 vCPUs (AMD EPYC 9755).", "RPBE single points on 3 structures in the DFT code, with a search for lower electronic states (82 atoms): 190 s on 16 vCPUs (AMD EPYC 9755).", "HSE06-D3(BJ) single points on 3 structures in the DFT code, with a search for lower electronic states (82 atoms): 47 s on one H100.", "ωB97M-V single points on 3 structures in the DFT code, with a search for lower electronic states (82 atoms): 111 s on one H100.", "r²SCAN+rVV10 force constants by finite differences in the DFT code, 4 runs (80 to 82 atoms): 327 to 794 s each on 16 vCPUs (AMD EPYC, AMD EPYC 9755).", "r²SCAN+rVV10 force constants by finite differences in the DFT code (2 atoms): 25 s on 8 vCPUs (AMD EPYC).", "single points of a molecule or a capped cluster in HSE06-D3(BJ), ωB97M-V, r²SCAN+rVV10, in a triple-zeta basis, in the DFT code, 5 runs (2 to 25 atoms): 3 to 51 s each on 8 vCPUs (AMD EPYC, Intel Xeon).", "CCSD(T) of a molecule or a capped cluster in a triple-zeta basis, with MP2 in a quadruple-zeta one, in the DFT code, 4 runs (23 to 25 atoms): 112 to 222 s each on 32 vCPUs (AMD EPYC, Intel Xeon, Intel Xeon 6975P-C).", "CCSD(T) of a molecule or a capped cluster in a triple-zeta basis, with MP2 in a quadruple-zeta one, in the DFT code (2 atoms): 4 s on 8 vCPUs (AMD EPYC)."]}